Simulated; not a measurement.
{"material": "amorphous Al₂Si₂O₇ on monolayer MoS₂", "family": "amorphous insulators on monolayer channels", "design": {"channel": "MoS2", "host": "Al", "guest": "Si", "share": 0.5, "nitrogen": 0}, "what": "band alignment of amorphous Al₂Si₂O₇ and monolayer MoS₂, as the mean of 16 stacks", "method": "A stack is periodic, with one perfect trigonal prismatic sheet of 12 formula units between the two faces of a film of the insulator. The film was melted and quenched alone by the learned potential PET-MAD, with every mass set to 25 u, and four hydrogens on each face, which extra anions balance (two H₂O in an oxide). Restraints kept it within 21 Å, the anions apart, and each hydrogen on an anion near its face. That potential, with D3's dispersion, laid the sheet on the film and set the stack's height. Then r²SCAN+rVV10 relaxed its atoms for up to about eight steps at Γ, and r²SCAN at one other k-point lined up the sheet and the film's middle by the potentials at their atoms. The insulator's edges are medians over 6 cells of the glass alone, which PET-MAD quenched and r²SCAN relaxed. They are from PBE0 with 1/ε∞ of exact exchange, in one snapshot of PET-MAD's zero-point and 300 K vibrations. The sheet is cut from the 2H crystal, as r²SCAN+rVV10 relaxes that. Its edges are the free sheet's in HSE06, each moved as spin–orbit coupling moves r²SCAN's. The code is our DFT code, but for the crystal, the spin–orbit shifts and the glass's ε∞, which are VASP's. The optical permittivity is from r²SCAN in VASP.", "check_against_measurements": {"summary": "This method failed its check, against 20 barriers for holes by photoemission on MoS₂ and WS₂ of one or more layers. A change of insulator was 1.31 eV off (root mean square), where 0.5 was allowed and predicting no change gives 1.28. The values were 1.0 eV off, and the worst, one each of TiO₂ and ZnO, 2.5 eV. Three changes of channel on silica were 0.95 eV off, against 0.57. Six conduction edges by internal photoemission were from 0.4 eV too low to 1.4 eV too high. These figures are from before hydrogen was tethered to the anions in the melt. The channel's gap, which the barrier for electrons subtracts, is unchecked, as are the density, the permittivity and the bonds.", "properties": {}}, "caveats": ["The barriers rest on the dipoles of the film's faces, which the potential and the assumed amount of hydrogen set, and the standard errors leave that out. The potential feels no long-range field, and nothing keeps a film unpolarised. So a stack's barriers are for the film's middle, between faces whose own can differ by 2 eV. An insulator that is grown on a sheet may meet it quite differently, and its screening of the sheet's gap isn't included.", "A stack has a gap if r²SCAN gives it over 0.3 eV at its one k-point. The others are averaged in, and the mean is unsound if they are the majority.", "By our own rule, a cell is partly crystallised if its cations' strongest Bragg peak is over half a perfect crystal's. Glassy ones have 0.15 to 0.4 of it, and some lie between.", "The hybrid's gaps of these glasses can miss those of real films by about 2 eV either way. Silica's is 9.9 eV against a measured 8.9 (Afanas'ev and Stesmans, 2000).", "The quick quench leaves defects in some films, such as molecules of water, or silicon with under four anions."], "against_photoemission": "This very pair wasn't compared. In the check's Al₂O₃ on monolayer MoS₂, the insulator's conduction edge over the channel's valence edge is 0.31 eV above one group's measured value, and the barrier for holes is 0.61 eV below one group's measured value. In the check's Al₂O₃ on multilayer MoS₂, the barrier for holes is within 0.1 eV of the median of 2 series of measurements (whose values span 0.0 eV). In the check's SiO₂ on monolayer MoS₂, the insulator's conduction edge over the channel's valence edge is 1.41 eV above one group's measured value. In the check's SiO₂ on multilayer MoS₂, the insulator's conduction edge over the channel's valence edge is 0.97 eV above one group's measured value. In the check's Al₀.₅₇Hf₀.₄₃O₁.₇₂ on multilayer MoS₂, the barrier for holes is 0.18 eV below one group's measured value. In the check's Al₀.₇₁Hf₀.₂₉O₁.₆₅ on multilayer MoS₂, the barrier for holes is 0.25 eV below one group's measured value. This design may miss by another amount.", "percent_of_stacks_with_a_gap": 100.0, "channel_gap_ev": 2.088, "values": {"electron_barrier_ev": 2.692, "hole_barrier_ev": 3.774, "insulator_gap_ev": 8.554, "density_g_cm3": 2.375, "optical_permittivity": 2.264}, "standard_errors_of_sampling": {"electron_barrier_ev": 0.184, "hole_barrier_ev": 0.188, "insulator_gap_ev": 0.087, "density_g_cm3": 0.045, "optical_permittivity": 0.028}, "standard_deviation_between_stacks_ev": 0.72, "with_the_glass_edges_from": {"r2scan": {"electron_barrier_ev": 1.587, "hole_barrier_ev": 1.304}, "hse06": {"electron_barrier_ev": 1.824, "hole_barrier_ev": 2.173}, "dielectric_dependent_pbe0_at_rest": {"electron_barrier_ev": 2.813, "hole_barrier_ev": 3.875}}, "partly_crystallised_but_counted_with_the_rest": {"stacks": "0 of 16", "cells_of_the_glass": "0 of 6"}, "estimate_for_four_sheets": {"how": "No such stack was calculated. Four free sheets' edges are placed by the potentials at their outermost sheet's atoms, in the monolayer's line-up. They are from a 6×6 k-mesh, which can widen the gap by about 0.1 eV.", "electron_barrier_ev": 2.7, "hole_barrier_ev": 4.314, "channel_gap_ev": 1.541}, "definitions": "The barrier for holes is the channel's valence edge less the insulator's, and that for electrons is the insulator's conduction edge less the channel's. By our own rule, the glass's valence edge passes over one filled level for every 20 anions, which in oxides usually puts it 0.2 to 0.7 eV under the highest, and with nitrogen can put it further. Its conduction edge passes over up to as many empty levels that are spread over fewer than ten atoms.", "run_times": ["r²SCAN and HSE06 on the channel in our DFT code, 2 runs (3 to 12 atoms): 8 to 30 s each on 16 vCPUs (AMD EPYC, Intel Xeon).", "melt, quench and vibrations of the glass with PET-MAD, 6 runs (121 atoms): 1,973 to 2,787 s each on 4 vCPUs (AMD EPYC).", "r²SCAN relaxation of the glass in our DFT code, 6 runs (121 atoms): 88 to 274 s each on 16 vCPUs (AMD EPYC).", "levels of the glass in our DFT code, once with HSE06 and twice with dielectric-dependent PBE0, 6 runs (121 atoms): 221 to 248 s each on 16 vCPUs (AMD EPYC).", "melt and quench of the film with PET-MAD, 16 runs (144 atoms): 880 to 1,830 s each on 4 vCPUs (AMD EPYC, Intel Xeon).", "relaxation of the sheet on the film with PET-MAD and D3, 16 runs (180 atoms): 346 to 1,349 s each on 4 vCPUs (AMD EPYC, Intel Xeon).", "r²SCAN+rVV10 relaxation of the stack in our DFT code, 16 runs (180 atoms): 44 to 125 s each on 16 vCPUs (AMD EPYC, Intel Xeon)."]}